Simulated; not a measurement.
{"material": "amorphous SiO₂/largely crystalline HfO₂ with an oxide layer of 75% Sm and 25% Ta", "family": "dipole layers between amorphous silica and largely crystalline hafnia", "design": {"dopant": "Sm", "codopant": "Ta", "share": 25}, "added_cations_1e14_per_cm2": {"Sm": 5.44, "Ta": 1.81}, "method": "Learned potentials made this structure. NEP89 quenched the two films, and PET-MAD relaxed them, and then, with every mass set to 25 u, melted the middle of the stack at 5000 K, held it at 3200 K for 4.5 ps, cooled it to 1400 K in 9 ps and then to 100 K, and relaxed it. r²SCAN in our DFT code at 500 eV (PAW, Γ point, dipole correction) then relaxed it for up to 12 steps, towards 0.12 eV/Å. Atoms tagged 0 stayed where the potentials put them, and those tagged 2 moved as one body. The undoped stacks' and crystalline oxides' values were calculated beforehand in our DFT code, with the same PAW files. A threshold shift is the vacuum step of a blank, which is the same stack with a layer of HfO₂, less this stack's. The learned potential is poor for open 4f shells, so it melted Y in place of Sm, and only the DFT relaxation tells the two apart. There Sm is trivalent, with its 4f electrons held in the core, so their levels are left out of the gap.", "check_against_measurements": "This method missed its check: for six elements, differences between mean shifts were 0.32 V off, where 0.25 was allowed and predicting no change gives 0.44. That supports a large change's direction, and not its size. The other quantities are unchecked. No measured shift was compared for Sm.", "limits": "There is no silicon channel, gate metal or fixed charge, and the layer was put at the interface by hand. The potentials have no explicit long-range electrostatics. PET-MAD's energies favour large dipoles more than r²SCAN's do, so it probably exaggerates differences between layers. The slab's free faces can set its gap. The melt's height is fixed by an assumed volume for each oxide, which the added thickness mostly repeats.", "note": "This is one small glass. Its step scatters from glass to glass by 0.6 to 1.2 V, depending on the layer, so only the mean of many is a prediction. A state's shares are as our DFT code divides it among the atoms, and another division would give other shares.", "caution": "Some of these results are doubtful; see the notes after them.", "zero_of_the_shifts": "The blank only adds HfO₂ to HfO₂, which should shift nothing, yet its vacuum step lies 0.26 ± 0.05 V from that of the stack with no layer, for an unknown cause. So the zero of these shifts is unsure by about that much, and those from the blank were mostly more negative than the measured ones.", "threshold_shift_of_all_cells_V": {"mean": -0.351, "standard_error": 0.07, "cells": 128, "mean_from_the_stack_with_no_layer": -0.087}, "r2SCAN": {"vacuum_step_hafnia_less_silica_eV": 0.386, "slab_gap_eV": 3.651, "highest_filled_state_shares": {"Si": 0.0, "O": 0.96, "Hf": 0.04, "Ta": 0.0, "Sm": 0.0}, "lowest_empty_state_shares": {"Si": 0.24, "O": 0.71, "Hf": 0.01, "Ta": 0.01, "Sm": 0.03}, "threshold_shift_V": -2.318, "largest_force_left_eV_per_angstrom": 0.624, "dopants": {"Sm": {"effective_coordination_number": 5.36, "oxygen_bond_angstrom": 2.312, "share_of_its_oxygens_on_Si": 0.31, "share_of_its_oxygens_on_Hf": 0.69}, "Ta": {"effective_coordination_number": 4.56, "oxygen_bond_angstrom": 1.915, "share_of_its_oxygens_on_Si": 0.1, "share_of_its_oxygens_on_Hf": 0.5}}, "Si_O_Si_bridges": 44, "oxygens_on_one_Si": 8, "O_O_bonds": 0}, "structure_from_the_learned_potentials": {"cell_angstrom": [10.5, 10.5, 29.0], "elements": "Si O O O O Si Si O O O Si O Si O O Si Si O Si Si O O O O O O O Si O O Si O O O O O O O Si O Si Si O O Si O Si O O O O Si O O O O Si O O O Si O O Si O O Si O O Si Si Si O Hf Hf O O O O O O O O Hf O Hf O O O O O Hf O Hf O Hf O O O O O Hf Hf O O Hf Hf O O O O O Hf Hf O O O O Hf Hf O O O O Hf Hf O O O O Hf Hf O O Hf Hf O Hf Hf O O O Hf O O O O Ta Sm O O O Ta Sm Sm O O Sm O O O O Sm Sm O O", "tags": "0000010110110111001010101011001011000011011001010110110111100001101001002212221211111122212121211221211122121112221111221221121112222221122122111111111111111111111111", "positions_angstrom": [[2.89, 8.423, 5.644], [7.888, 6.806, 5.992], [8.286, 2.009, 6.97], [9.665, 8.575, 5.496], [4.387, 8.602, 5.068], [0.438, 1.311, 9.963], [6.776, 9.222, 8.525], [6.207, 2.55, 10.431], [3.29, 2.682, 10.562], [8.072, 8.752, 7.661], [0.058, 9.395, 14.849], [0.153, 5.758, 10.356], [1.938, 3.24, 6.71], [6.868, 0.171, 9.281], [8.911, 7.022, 13.048], [9.151, 5.729, 9.779], [1.843, 8.073, 8.185], [3.144, 2.26, 6.231], [8.197, 7.702, 11.806], [1.388, 6.0, 6.185], [7.083, 3.364, 13.765], [4.971, 0.527, 5.478], [3.653, 7.787, 13.76], [1.742, 9.541, 5.286], [8.249, 4.445, 10.324], [8.966, 5.626, 8.18], [8.6, 7.15, 10.327], [6.744, 4.022, 9.821], [0.643, 9.047, 7.643], [0.4, 2.81, 6.406], [3.116, 1.09, 10.972], [2.182, 4.626, 5.948], [4.251, 7.078, 11.226], [1.893, 0.552, 10.025], [7.006, 9.18, 5.233], [5.868, 2.868, 5.923], [1.496, 6.551, 7.717], [10.315, 5.756, 5.888], [3.618, 6.62, 12.696], [5.864, 5.357, 10.101], [8.16, 8.385, 6.067], [9.229, 10.457, 12.259], [9.937, 0.539, 10.936], [10.125, 0.452, 6.016], [8.85, 5.644, 6.556], [4.597, 0.54, 10.485], [0.329, 9.528, 6.106], [1.896, 7.803, 9.79], [4.987, 1.571, 7.982], [0.722, 2.869, 10.416], [1.975, 6.574, 12.175], [9.874, 1.693, 6.987], [10.287, 9.745, 13.255], [6.178, 8.053, 9.542], [2.157, 7.042, 5.208], [8.383, 1.194, 12.904], [5.717, 6.908, 10.611], [2.55, 5.095, 10.181], [8.173, 9.307, 11.782], [5.635, 9.435, 7.398], [4.702, 1.822, 6.389], [6.578, 3.609, 8.284], [3.113, 8.473, 7.26], [1.651, 6.375, 10.582], [3.55, 3.533, 18.145], [1.97, 3.516, 8.295], [2.118, 3.574, 9.888], [10.328, 1.296, 8.472], [8.047, 4.34, 6.092], [5.646, 1.253, 9.449], [7.188, 3.207, 6.814], [5.518, 9.542, 5.785], [3.494, 2.264, 22.104], [10.493, 0.794, 23.497], [5.602, 6.407, 17.209], [6.989, 2.264, 22.109], [5.238, 4.751, 23.874], [5.244, 7.192, 23.925], [1.654, 8.763, 20.275], [5.245, 10.001, 23.87], [0.535, 0.651, 18.533], [9.777, 6.031, 16.027], [8.638, 8.648, 20.323], [3.256, 7.811, 19.486], [3.914, 6.067, 16.067], [8.83, 7.399, 17.125], [10.49, 4.792, 21.917], [10.488, 7.515, 22.112], [10.499, 10.043, 21.913], [7.548, 2.532, 18.117], [1.746, 9.998, 23.868], [3.442, 4.311, 15.037], [3.491, 4.792, 21.919], [2.308, 1.299, 14.484], [10.491, 2.266, 22.111], [7.674, 1.9, 19.985], [2.917, 8.314, 17.683], [3.492, 7.513, 22.114], [8.739, 4.751, 23.873], [9.212, 5.953, 18.602], [6.996, 7.511, 22.106], [3.451, 4.647, 19.81], [3.169, 8.188, 15.665], [7.002, 7.666, 18.159], [1.746, 1.94, 23.921], [3.494, 0.794, 23.496], [5.432, 2.702, 18.272], [8.738, 7.196, 23.932], [7.216, 6.221, 15.877], [4.425, 5.327, 13.307], [8.925, 3.493, 20.315], [3.498, 10.038, 21.914], [6.992, 6.045, 23.501], [8.74, 3.381, 22.399], [5.212, 3.466, 20.188], [3.459, 10.209, 15.329], [5.184, 8.392, 16.206], [1.853, 4.901, 14.307], [6.991, 0.796, 23.5], [8.741, 8.631, 22.397], [7.018, 10.14, 17.317], [1.739, 4.748, 23.873], [8.746, 10.004, 23.865], [9.909, 8.808, 18.002], [0.029, 4.88, 19.726], [1.741, 8.629, 22.397], [0.672, 0.235, 15.527], [4.069, 2.564, 14.132], [4.492, 6.205, 18.984], [5.239, 1.944, 23.927], [5.241, 3.383, 22.399], [5.245, 8.629, 22.398], [1.735, 7.19, 23.927], [6.992, 10.041, 21.916], [10.487, 6.044, 23.502], [6.893, 9.366, 19.422], [1.711, 3.504, 20.18], [1.742, 3.382, 22.397], [3.489, 6.043, 23.504], [9.154, 9.04, 15.588], [8.74, 1.944, 23.926], [6.993, 4.789, 21.918], [10.42, 9.651, 19.74], [1.916, 6.064, 19.668], [9.069, 2.399, 15.784], [2.25, 2.702, 15.891], [0.009, 3.735, 18.076], [9.243, 2.673, 13.955], [0.244, 6.202, 14.126], [2.941, 0.814, 12.523], [4.769, 1.283, 17.034], [6.225, 0.354, 14.556], [5.498, 10.304, 16.134], [9.229, 0.406, 17.082], [5.801, 1.85, 13.081], [6.015, 0.917, 19.512], [5.12, 8.658, 20.123], [1.655, 2.409, 18.019], [6.671, 7.064, 11.964], [8.659, 0.369, 19.389], [0.481, 2.139, 13.64], [6.074, 4.435, 17.352], [8.553, 4.274, 17.137], [7.211, 5.534, 13.827], [9.322, 4.514, 13.67], [1.134, 8.172, 14.95]]}, "structure_after_r2SCAN": {"cell_angstrom": [10.5, 10.5, 29.0], "elements": "Si O O O O Si Si O O O Si O Si O O Si Si O Si Si O O O O O O O Si O O Si O O O O O O O Si O Si Si O O Si O Si O O O O Si O O O O Si O O O Si O O Si O O Si O O Si Si Si O Hf Hf O O O O O O O O Hf O Hf O O O O O Hf O Hf O Hf O O O O O Hf Hf O O Hf Hf O O O O O Hf Hf O O O O Hf Hf O O O O Hf Hf O O O O Hf Hf O O Hf Hf O Hf Hf O O O Hf O O O O Ta Sm O O O Ta Sm Sm O O Sm O O O O Sm Sm O O", "tags": "0000010110110111001010101011001011000011011001010110110111100001101001002212221211111122212121211221211122121112221111221221121112222221122122111111111111111111111111", "positions_angstrom": [[2.89, 8.423, 5.644], [7.888, 6.806, 5.992], [8.286, 2.009, 6.97], [9.665, 8.575, 5.496], [4.387, 8.602, 5.068], [0.395, 1.382, 9.979], [6.776, 9.222, 8.525], [6.165, 2.579, 10.403], [3.295, 2.745, 10.511], [8.072, 8.752, 7.661], [-0.102, 9.612, 14.763], [0.121, 5.808, 10.398], [1.938, 3.24, 6.71], [6.842, 0.174, 9.279], [8.843, 7.126, 12.936], [9.128, 5.777, 9.781], [1.843, 8.073, 8.185], [3.144, 2.26, 6.231], [8.145, 7.803, 11.703], [1.388, 6.0, 6.185], [7.002, 3.546, 13.411], [4.971, 0.527, 5.478], [3.555, 8.078, 13.636], [1.742, 9.541, 5.286], [8.209, 4.505, 10.331], [8.966, 5.626, 8.18], [8.578, 7.227, 10.235], [6.709, 4.056, 9.82], [0.643, 9.047, 7.643], [0.4, 2.81, 6.406], [3.089, 1.173, 10.97], [2.182, 4.626, 5.948], [4.177, 7.211, 11.122], [1.834, 0.599, 10.104], [7.006, 9.18, 5.233], [5.868, 2.868, 5.923], [1.496, 6.551, 7.717], [10.315, 5.756, 5.888], [3.64, 6.817, 12.673], [5.805, 5.386, 10.065], [8.16, 8.385, 6.067], [9.074, 10.582, 12.188], [9.807, 0.683, 10.889], [10.125, 0.452, 6.016], [8.85, 5.644, 6.556], [4.544, 0.572, 10.471], [0.329, 9.528, 6.106], [1.856, 7.833, 9.783], [4.987, 1.571, 7.982], [0.707, 2.941, 10.401], [1.99, 6.592, 12.178], [9.874, 1.693, 6.987], [10.16, 9.885, 13.155], [6.138, 8.031, 9.44], [2.157, 7.042, 5.208], [8.211, 1.28, 12.829], [5.639, 6.954, 10.545], [2.521, 5.154, 10.141], [8.085, 9.405, 11.642], [5.635, 9.435, 7.398], [4.702, 1.822, 6.389], [6.578, 3.609, 8.284], [3.113, 8.473, 7.26], [1.632, 6.418, 10.601], [3.276, 4.128, 17.903], [1.97, 3.516, 8.295], [2.104, 3.632, 9.877], [10.328, 1.296, 8.472], [8.047, 4.34, 6.092], [5.629, 1.262, 9.457], [7.188, 3.207, 6.814], [5.518, 9.542, 5.785], [3.257, 2.74, 22.009], [10.256, 1.27, 23.402], [5.42, 6.8, 17.116], [6.752, 2.74, 22.014], [5.002, 5.227, 23.779], [5.008, 7.668, 23.83], [1.449, 9.226, 20.173], [5.008, 10.477, 23.775], [0.196, 0.929, 18.481], [9.811, 6.421, 16.073], [8.385, 9.015, 20.243], [3.027, 8.27, 19.379], [3.706, 6.536, 16.064], [8.66, 7.68, 17.067], [10.254, 5.268, 21.822], [10.251, 7.991, 22.017], [10.262, 10.519, 21.818], [7.227, 3.081, 18.1], [1.509, 10.474, 23.773], [3.338, 4.41, 15.686], [3.254, 5.268, 21.823], [2.059, 1.611, 14.47], [10.255, 2.742, 22.016], [7.417, 2.29, 19.92], [2.764, 8.8, 17.572], [3.255, 7.989, 22.019], [8.503, 5.227, 23.778], [8.92, 6.222, 18.527], [6.759, 7.987, 22.011], [3.201, 5.144, 19.701], [2.993, 8.441, 15.566], [6.8, 8.039, 18.112], [1.509, 2.416, 23.825], [3.258, 1.27, 23.4], [5.176, 3.104, 18.173], [8.501, 7.672, 23.837], [7.159, 6.554, 15.927], [4.63, 5.667, 13.226], [8.716, 3.88, 20.224], [3.261, 10.514, 21.818], [6.755, 6.521, 23.406], [8.503, 3.857, 22.304], [4.902, 3.937, 20.029], [3.274, 10.519, 15.247], [5.032, 8.728, 16.117], [1.997, 5.201, 14.63], [6.754, 1.272, 23.405], [8.504, 9.107, 22.302], [6.666, 10.523, 17.336], [1.502, 5.224, 23.778], [8.509, 10.48, 23.77], [9.693, 9.098, 17.96], [-0.246, 5.217, 19.628], [1.504, 9.105, 22.302], [0.484, 0.48, 15.404], [3.845, 2.92, 14.339], [4.307, 6.654, 18.874], [5.003, 2.42, 23.832], [5.004, 3.859, 22.304], [5.008, 9.105, 22.303], [1.499, 7.666, 23.831], [6.755, 10.517, 21.821], [10.25, 6.52, 23.407], [6.657, 9.725, 19.333], [1.518, 3.945, 20.113], [1.506, 3.858, 22.302], [3.252, 6.519, 23.409], [8.989, 9.266, 15.491], [8.503, 2.42, 23.831], [6.756, 5.265, 21.823], [10.141, 9.973, 19.694], [1.684, 6.518, 19.538], [8.798, 2.504, 15.642], [1.924, 2.859, 15.977], [-0.146, 4.04, 17.992], [9.002, 2.844, 13.848], [0.263, 6.342, 14.098], [2.992, 1.1, 12.554], [4.381, 1.641, 17.081], [6.048, 0.76, 14.664], [5.156, 10.664, 16.134], [8.958, 0.641, 16.974], [5.422, 2.09, 13.041], [5.73, 1.421, 19.452], [4.866, 9.11, 20.026], [1.509, 2.6, 18.167], [6.612, 7.196, 11.844], [8.358, 0.733, 19.31], [0.296, 2.396, 13.513], [5.535, 4.668, 16.726], [8.484, 4.568, 16.836], [6.905, 5.776, 13.8], [9.139, 4.718, 14.043], [1.02, 8.442, 14.885]]}, "notes_on_the_results": {"known_limit": "Where our DFT code holds a lanthanide's 4f shell in the core, it uses pslibrary's PAW files with an added f projector. That projector was set by agreement with VASP, so a repeat in VASP isn't wholly independent. "}, "run_times": ["melt and quench of 2 cells with the learned potential PET-MAD, 64 runs (166 atoms): 3,091 to 5,809 s each on 4 vCPUs (AMD EPYC, Intel Xeon).", "r²SCAN relaxation in our DFT code, 128 runs (166 atoms): 147 to 1,119 s each on 16 vCPUs (AMD EPYC, Intel Xeon).", "HSE06 single point in our DFT code, 4 runs (166 atoms): 480 to 665 s each on 16 vCPUs (AMD EPYC)."]}